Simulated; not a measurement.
{"formula": "SrZr4(AsO4)6", "space_group": "R-3", "property": "surface energy and band edges", "of": {"face": "(0 1 -1 2)", "terminations": ["SrO2, with O at 0.15 Å beneath it as cut", "O, with O at 0.89 Å and O at 1.13 Å beneath it as cut"]}, "method": {"name": "r²SCAN on a slab", "program": "dft"}, "notes": ["The cut parts a slightly buckled plane of atoms, and a face that ends in the whole plane can have very different values.", "The cut breaks 3.5 Zr–O (2.05 to 2.15 Å), 2.3 Sr–O (2.60 Å) and 1.2 As–O (1.69 Å) bonds per nm², for the two new faces together.", "The slab's two sides differ, so its energy and stress are their means, and any pair of numbers is in the order of the terminations.", "The slab is bare and stoichiometric. A learned potential (PET-OMat) chose its cut.", "The remaining notes are on the crystal's structure and ground state.", "The gap in r²SCAN is typically 20 to 30% too narrow, by our tests."], "caution": "Some of these results are doubtful; see the notes after them.", "structure": {"cell": {"a": 8.992, "c": 24.056}, "sites": [["Sr", "3a", 0, 0, 0], ["Zr", "6c", 0, 0, 0.1469], ["Zr", "6c", 0, 0, 0.3561], ["As", "18f", 0.0073, 0.287, 0.7477], ["O", "18f", 0.0131, 0.1811, 0.0862], ["O", "18f", 0.0019, 0.8111, 0.192], ["O", "18f", 0.0727, 0.2191, 0.4016], ["O", "18f", 0.0805, 0.216, 0.696]], "relaxed_in": "r²SCAN", "starting_structure": "a calculated one from the Materials Project", "slab": {"atoms": 105, "thickness_A": 19.6, "surface_cell": {"a": 8.99, "b": 9.55, "gamma": 90.0}}}, "values": {"mean_surface_energy_J_per_m2": null, "ionisation_energy_eV": null, "electron_affinity_eV": null}, "ground_state": {"method": "r²SCAN", "program": "dft", "energy_above_hull_meV_per_atom": 0, "magnetic_order": "none"}, "notes_on_the_results": {"notes": ["As cut, the slab has an electric field inside, from a polar cut or from charge that passes between its sides, and it wasn't relaxed. Another termination of this face needn't have one. Such a field tilts a slab's levels, and makes its energy depend on its thickness. So its figures are unreliable, and none is given as a value."], "on_the_method": {"known_error": "None applies, since it gives no value."}}, "run_times": {"this_property": ["The learned potential PET-OMat, first guess at the structure, which DFT may not use (35 atoms): 14 s on 4 vCPUs (AMD EPYC).", "The learned potential PET-OMat, screening and relaxations of candidate slabs, 4 runs: from 2.2 min (at most 128 atoms, 1 face) to 19 min (at most 128 atoms, 9 faces) on 16 vCPUs (AMD EPYC), summing to 43 min.", "r²SCAN relaxation in a fixed cell, 6 runs (4 k-points, cell with vacuum): from 23 s (70 atoms, 7 steps) to 2.8 min (105 atoms, 16 steps) on 16 vCPUs (AMD EPYC), summing to 8.9 min.", "r²SCAN single point, 16 runs: from 12 s (35 atoms, 36 k-points) to 8.8 min (105 atoms, 42 k-points, cell with vacuum) on 16 vCPUs, summing to 29 min.", "r²SCAN single point (35 atoms, 3×3×3 k-mesh): 15 s on 4 vCPUs (AMD EPYC).", "r²SCAN single point with band energies, 3 runs (cell with vacuum): from 63 s (105 atoms, 9 k-points, bands at 8 k-points) to 5.4 min (175 atoms, 6 k-points, bands at 17 k-points) on 16 vCPUs (AMD EPYC), summing to 11 min.", "r²SCAN single point with band energies (35 atoms, 16 k-points, bands at 1 k-point): 16 s on 4 vCPUs (AMD EPYC).", "HSE06 single point with band energies (35 atoms, 16 k-points, bands at 2 k-points): 48 s on 16 vCPUs (AMD EPYC).", "HSE06 single point, 3 runs (cell with vacuum): from 57 s to 2.4 min (both of those: 70 atoms, 4 k-points) on 16 vCPUs (AMD EPYC), summing to 5.5 min.", "Together these used 26 vCPU-hours.", "These runs were for 5 cuts of its faces together."]}}